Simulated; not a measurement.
{"formula": "ZnPtF6", "space_group": "R-3", "property": "point defect", "of": {"defect": "Pt on Zn's site"}, "method": {"name": "DD-RSH-CAM supercell at one k-point, with the atoms held where r²SCAN left them after a search in PBEsol, and corrected for its size", "program": "VASP 6.6.1, with our DFT code for the band gap and the permittivities, and pydefect 0.10.1 for the correction", "known_error": "This sort of defect wasn't checked systematically, but donors' levels deeper than 0.1 eV were 0.4 eV from measured ones on average, and anion vacancies' 0.2 eV."}, "notes": ["Charges from +4 to −2 were calculated, in a supercell of 64 atoms whose images lie 9.9 Å apart. There, at one k-point, VASP relaxed 17 defect structures with PBEsol, and then, with r²SCAN, the best at each charge that the defect held. A relaxation stops, often at its first step in the second functional, once it is predicted to gain under 4 meV more in the first or 8 meV in the second, and that gain is counted. One that runs out of steps may have up to 50 meV left. The size correction (after Kumagai and Oba) uses a static permittivity of 5.3 to 6.1 by axis.", "Where Pt has a partly filled d or f shell, its levels are less sure, since its structures and spins are r²SCAN's, and a hybrid too can misplace such a shell.", "Each charge's spin was chosen in PBEsol, at a k-point that splits degenerate levels, so a higher one may be the true one. Only the nearest neighbours are listed, so longer bonds may be left out.", "The remaining notes are on the crystal's structure and ground state.", "In our tests on compounds of Rh, Ir, Pd, Pt or Au with oxygen or a halogen, the gap in r²SCAN was typically 30 to 50% narrower than HSE06's, which may itself be too wide.", "With spin–orbit coupling a gap in r²SCAN is usually too narrow, so it needn't be nearer the real one than the gap without."], "caution": "Some of these results are doubtful; see the notes after them.", "values": {"host_band_gap_eV": 7.49, "stable_charges": null, "transition_levels": [{"charges": "+2/+1", "above_valence_band_eV": 2.26, "below_conduction_band_eV": 5.23}, {"charges": "+1/0", "above_valence_band_eV": 3.97, "below_conduction_band_eV": 3.52}, {"charges": "0/-1", "above_valence_band_eV": null, "below_conduction_band_eV": null}]}, "structure": {"cell": {"a": 4.971, "c": 13.79}, "sites": [["Zn", "3a", 0, 0, 0], ["Pt", "3b", 0, 0, 0.5], ["F", "18f", 0.0084, 0.3556, 0.2488]], "relaxed_in": "r²SCAN", "starting_structure": "a measured one from the Crystallography Open Database"}, "ground_state": {"method": "r²SCAN", "program": "our DFT code", "energy_above_hull_meV_per_atom": 0, "magnetic_order": "none"}, "notes_on_the_results": {"notes": ["VASP then ran DD-RSH-CAM on five of the defect's structures and on the perfect cell, with the atoms held. Those are the states that were stable in r²SCAN or might become so, and the hybrid hasn't tested any other charge. The valence-band top is the perfect cell's highest level, moved by r²SCAN's step from its k-point to the true top, and the gap of 7.5 eV is DD-RSH-CAM's by our DFT code. These values leave out spin–orbit coupling, which narrows the ground state's gap by 0.11 eV. DD-RSH-CAM's share of exact exchange falls from 100% at short range to 33% at long range, which is the inverse of the crystal's electronic permittivity, and is half way between at 0.3 Å. Where a band edge is made of d levels whose shell isn't full, DD-RSH-CAM's gap can be far too wide: by 1 to 3 eV in the monoxides from MnO to NiO (Liu et al., 2020, J. Phys.: Condens. Matter 32, 015502). In our tests it is 0.7 eV too wide in TiO₂, whose shell is empty, and in LiCoO₂, whose cobalt has no moment, it is 6.5 eV where HSE06 gives 4.2.", "The study in r²SCAN has these doubts. At a charge of −1, but for the move of the conduction-band bottom to HSE06's, electrons are bound hardly more deeply than in the perfect crystal, if at all, and may lie on the host. So that charge isn't counted. At a charge of −2, but for the move of the conduction-band bottom to HSE06's, electrons are bound hardly more deeply than in the perfect crystal, if at all, and may lie on the host. So that charge isn't counted. Whether a charge more negative than 0 is stable isn't known, since that turns on an energy that this method can't give. The hybrid ran only on its structures, so a level beside a charge of −1 and −2 isn't settled here either.", "As the Fermi level rises through the gap, the defect's charge seems to go from +2 to +1, then 0, then −1. (+2/+1) lies 2.26 eV above the valence-band top and 5.23 eV below the conduction-band bottom. (+1/0) lies 3.97 eV above the valence-band top and 3.52 eV below the conduction-band bottom. (0/−1) isn't settled, and came out 6.77 eV above the valence-band top and 0.72 eV below the conduction-band bottom.", "Counting from the valence-band top, the study from r²SCAN's energies, in HSE06's gap of 4.4 eV, has (+2/+1) at 0.97 eV; (+1/0) at 2.08 eV; (0/−1) at 3.87 eV; (−1/−2) at 4.35 eV. That puts (+2/+1) 3.39 eV, (+1/0) 2.28 eV, (0/−1) 0.50 eV and (−1/−2) 0.01 eV below HSE06's conduction-band bottom. Not all of that study's levels are settled.", "At a charge of +2, it has 6 F at 2.00 Å, where Zn had 6 F at 2.02 Å. At a charge of +1, with one unpaired electron and 77% of the atoms' spin on one Pt, it has 6 F at 2.00 to 2.17 Å, where Zn had 6 F at 2.02 Å. At a charge of 0, with two unpaired electrons and 81% of the atoms' spin on one Pt, it has 6 F at 2.12 Å, where Zn had 6 F at 2.02 Å. At a charge of −1, with one unpaired electron and 82% of the atoms' spin on two Pt, it has 6 F at 2.11 to 2.14 Å, where Zn had 6 F at 2.02 Å.", "At a charge of −1, DD-RSH-CAM leaves a force of 4.1 eV/Å, net of any in the perfect cell, on an atom, so that state might gain up to some tenths of an eV by relaxing."]}, "run_times": {"this_property": ["Our DFT code, r²SCAN DFPT permittivity and Born charges with their ground state (8 atoms, 196 k-points): 60 s on 16 vCPUs (AMD EPYC).", "Our DFT code, RPA@r²SCAN dielectric matrix at one q-point with its ground state (8 atoms, 9 k-points, 883 empty bands, 150 eV screening cutoff): 22 s on 4 vCPUs (AMD EPYC).", "Our DFT code, DD-RSH-CAM single point (8 atoms, 98 k-points): 25 s on 16 vCPUs (AMD EPYC).", "Our DFT code, DD-RSH-CAM's screened stand-in single point with band energies (8 atoms, 98 k-points, bands at 1 k-point): 32 s on 16 vCPUs (AMD EPYC).", "Our DFT code, r²SCAN single point (8 atoms, 98 k-points): 3 s on 4 vCPUs (Intel Xeon).", "Our DFT code, HSE06 single point with band energies (8 atoms, 98 k-points, bands at 1 k-point): 16 s on 16 vCPUs (Intel Xeon).", "Our DFT code, r²SCAN single point with band energies (8 atoms, 6×6×6 k-mesh, bands at 4 k-points): 5 s on 4 vCPUs (Intel Xeon).", "Our DFT code, r²SCAN DFPT Γ-point phonons, permittivity and Born charges with their ground state (8 atoms, 196 k-points): 1.9 min on 16 vCPUs (Intel Xeon).", "pydefect, finite-size charge corrections, 21 runs: 2 s each on 4 vCPUs (AMD EPYC), summing to 42 s.", "Its runs, timed or not, include those on the perfect crystal, and the semilocal search for the defect's structures."]}}